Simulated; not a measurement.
{"formula": "Gd3ZnO", "space_group": "Pm-3m", "property": "optical response and colour of a metal", "method": {"name": "r²SCAN", "program": "dft", "known_error": "In our tests on 21 metals, its reflectance near 633 nm missed the measured one by 4 percentage points in the median, but by 19 to 28 in copper, TiN and AuAl₂, and in an earlier test by 38 in VN."}, "notes": ["The spectrum is that of independent particles, without local fields or spin–orbit coupling. The free electrons' damping isn't calculated, but taken as 0.1 eV. The transitions between bands are smeared by 0.1 eV, and their lifetimes, which would smooth peaks and dips, are left out.", "A reflectance is a flat surface's at normal incidence, and the colour is that of its mirror reflection in daylight. They and ε are means over polarisations. The film is free-standing and has that mean ε, and the sunlight is AM1.5G. The sphere is far smaller than the wavelength, and a value for a range is a mean over photon energy. The dip is the lowest clear local minimum from 390 to 750 nm, and its place is only rough.", "The lowest plasmon is taken as the first energy at which ε₁ rises through zero with an ε₂ under 2, or under 5 if that zero is sharp. The strongest peak of energy loss can lie far higher. Over 8 eV ε₁ often grazes zero, so the plasmon can be many eV wide, and another zero could have counted. Its energy hasn't been tested against measurement.", "The remaining notes are on the crystal's structure and ground state.", "r²SCAN can choose the wrong magnetic order in a metal."], "caution": "Some of these results are doubtful; see the notes after them.", "structure": {"cell": {"a": 4.776}, "sites": [["Gd", "3c", 0, 0.5, 0.5], ["Zn", "1a", 0, 0, 0], ["O", "1b", 0.5, 0.5, 0.5]], "relaxed_in": "r²SCAN", "starting_structure": "a calculated one from the Alexandria database"}, "values": {"unscreened_plasma_energy_of_free_electrons_eV": 2.69, "polarisation_of_plasmon_and_onset": "in the direction in which the crystal conducts best", "lowest_plasmon_eV": 8.86, "interband_onset_eV": null, "reflectance_percent": {"450 nm": 44, "550 nm": 50, "633 nm": 52, "650 nm": 52}, "permittivity_at_633_nm": {"ε1": -0.98, "ε2": 17}, "dip_in_reflectance": {"wavelength_nm": 470, "reflectance_percent": 44}, "interband_ε2": {"0.5 eV": 46, "0.75 eV": 33, "1 eV": 25, "1.25 eV": 22, "1.5 eV": 22, "2 eV": 17, "3 eV": 11, "5 eV": 5.3}, "plasmonic_quality_−ε1/ε2_at_633_nm": 0.06, "colour_CIELAB": {"L*": 76, "a*": 1, "b*": 6, "C*": 6}, "sunlight_absorbed_by_an_opaque_piece_percent": 47, "daylight_through_a_10_nm_film_percent": 31, "width_of_hyperbolic_range_eV": null, "absorption_of_a_small_sphere_in_water_um2_per_um3": {"400 to 700 nm": 20, "700 to 1350 nm": 6.3}, "mean_interband_ε2_from_800_to_2500_nm": 28}, "ground_state": {"method": "r²SCAN", "program": "dft", "energy_above_hull_meV_per_atom": 79, "magnetic_order": "antiferromagnetic"}, "notes_on_the_results": {"notes": ["The free electrons' plasma energy is 2.69 eV (3.1 along a, 3.1 along b and 1.7 along c). The plasmon is given for light polarised in the direction in which the crystal conducts best. That polarisation's ε₁ first rises through zero at 0.75 eV, but with an ε₂ of 30 that is too damped to count as a plasmon. The lowest zero that is sharp, or has little loss, is the plasmon at 8.86 eV.", "Up to 8 eV, the mean ε₂ of the transitions between bands has a local peak of 6.7 at 5.3 eV. For light polarised in the direction in which the crystal conducts best, the ε₂ of the transitions between bands is already over 1 at 0.3 eV, the lowest energy that is looked at, so no onset is given. A clear window, in which it stays under 1 just above the plasmon, is looked for only where the plasmon lies under 5 eV.", "The absorption of a small sphere of it in water has no strong, clear peak between 0.5 and 5 eV, but rises to 62 μm² per μm³ by 5 eV. The sphere's plasmon needs ε₁ near −3.5 and a small ε₂.", "From 1.43 eV to 1.79 eV, ε₁ is negative for one polarisation and positive for another, and that is the widest of several such stretches. But to count as hyperbolic it has to be larger in size than ε₂ in both, and no such range is 0.05 eV wide. Within that stretch it comes nearest at 1.52 eV, where ε is −1.9 + 21i along a and 3.4 + 22i along c.", "These are the figures of the magnetic order that is given, and can change much with that order. The plasma energy and colour can be far off if the moments are false. Its magnetic order, with its orbitals, has less symmetry than the structure, and so adds to any difference between polarisations. Domains, or warmth, would average that part out. r²SCAN misplaces the f levels of Gd, so the transitions from or to them are unreliable.", "The order of its spins splits polarisations that the structure makes alike, so its contrast between polarisations and any hyperbolic range may owe something to that order, and aren't given as values.", "The remaining notes are on the crystal's structure and ground state.", "In its magnetic order, a distortion strains the crystal by up to 0.4% and shifts atoms by up to 0.03 Å, which is averaged out in the structure that is given."]}, "run_times": {"this_property": ["r²SCAN single point with independent-particle optics (10 atoms, 432 k-points, 134 empty bands, spin-polarised): 35 min on 16 vCPUs (AMD EPYC)."]}}